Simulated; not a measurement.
{"formula": "RuH", "space_group": "Fm-3m", "property": "plasma frequency and Fermi velocity", "method": {"name": "r²SCAN", "program": "The DFT code and BoltzTraP2 26.3.1", "known_error": "In our tests on 28 metals, its plasma frequencies missed the measured ones by 13% in the median and were mostly too high, most of all in the magnets Fe and FeSn, at 1.7 and 2.6 times the measured."}, "notes": ["BoltzTraP2 interpolated the bands from 364 irreducible k-points. The sums over the Fermi surface are at 300 K, without spin–orbit coupling. The plasma frequency is Drude's, unscreened. All electrons are taken to have one mean free path λ, which isn't calculated. Correlations that make electrons heavier are left out."], "values": {"plasma_frequency_eV": 8.81, "rms_fermi_velocity_1e5_m_per_s": 6.53, "resistivity_times_mean_free_path_1e-16_ohm_m2": 4.26}, "structure": {"cell": {"a": 3.969}, "sites": [["Ru", "4a", 0, 0, 0], ["H", "4b", 0.5, 0.5, 0.5]], "relaxed_in": "r²SCAN", "starting_structure": "a calculated one from the Open Quantum Materials Database"}, "ground_state": {"method": "r²SCAN", "program": "dft", "energy_above_hull_meV_per_atom": 145, "magnetic_order": "none"}, "notes_on_the_results": {"notes": ["On their own k-mesh, these sums have 0.54 states per eV and atom at the Fermi level."]}, "run_times": {"this_property": ["r²SCAN single point with band energies, 3 runs (2 atoms, 14×14×14 k-mesh): from 5 s (bands at 165 k-points) to 6 s (bands at 364 k-points) on 4 vCPUs (AMD EPYC), summing to 16 s.", "BoltzTraP2, band interpolation and Boltzmann transport, 2 runs (2 atoms, 4 bands): 11 s (165 irreducible k-points) and 11 s (364 irreducible k-points) on 4 vCPUs (AMD EPYC).", "Together these used 2.5 vCPU-minutes."]}}